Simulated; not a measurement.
{"formula": "La4Pd10In21", "space_group": "C2/m", "property": "orbital make-up of the electronic states", "method": {"name": "r²SCAN, with Löwdin's projections of the states", "program": "our DFT code", "known_error": "In our tests on 61 crystals, our DFT code and VASP agreed within 0.05 eV on a centre and 1 point on a share nine times in ten, but another choice of orbitals often changes a share by 10 to 60% of itself, and typically moves a centre by 0.1 eV, or by 0.3 for an early metal's d and 0.7 for a metal's p."}, "notes": ["Our DFT code projects the states on free atoms' orbitals, made orthogonal by Löwdin's method, and our own script averages over energy, so counts and shares are approximate.", "A shell's centre is the mean energy of the middle 80% of its filled states, over all its element's atoms, and its marks are the means around their 10% and 90% points. Its count includes its share of the bonds, so a formally empty shell has one too.", "Energies are from the Fermi level, and states are counted down to −12 eV, or −17 for La 5d, In 5s and In 5p. A shell may have gaps between its marks, so its centre is a mean and needn't be a level. Weight in a distant band can pull a mark far out, and the centre too.", "Densities of states are of both spins, and are converged to about 5%, except beside narrow peaks and in dips. Those at the Fermi level are averaged over about 0.1 eV, so beside a steep edge they take in its tail.", "The rest of the states lies in shells that aren't named, such as most elements' outer s, or in no orbital, as between the atoms. Most metals' empty p shells aren't projected on, so their neighbours' counts and shares take in part of that weight.", "The d shell of La is wide enough to take in part of the neighbours' states, so its weight in the filled states and at the Fermi level can be too high.", "The f shell of La is empty in the free atom, so its count is mixed in from other states, and its weight in the filled states and at the Fermi level depends much on the projection.", "These states are calculated without spin–orbit coupling, which would split In 5p."], "values": {"filled_shells": {"La 5d": {"electrons_per_atom": 2.3, "centre_eV": -2.39, "lower_mark_eV": -6.2, "upper_mark_eV": -0.4}, "La 4f": {"electrons_per_atom": 0.2, "centre_eV": -1.56, "lower_mark_eV": -4.2, "upper_mark_eV": -0.2}, "Pd 4d": {"electrons_per_atom": 9.3, "centre_eV": -3.31, "lower_mark_eV": -4.6, "upper_mark_eV": -2.1}, "In 5s": {"electrons_per_atom": 1.1, "centre_eV": -5.7, "lower_mark_eV": -8.4, "upper_mark_eV": -1.6}, "In 5p": {"electrons_per_atom": 2.0, "centre_eV": -3.12, "lower_mark_eV": -7.1, "upper_mark_eV": -0.6}}, "states_at_the_fermi_level_per_eV_per_atom": 0.31, "mean_states_per_eV_per_atom_in_ranges_from_the_fermi_level": {"−1.5 to 0 eV": 0.46, "−0.3 to 0 eV": 0.31, "0 to 0.3 eV": 0.29, "0 to 1.5 eV": 0.36}, "shares_at_the_fermi_level_percent": {"In 5p": 48, "La 5d": 20, "Pd 4d": 15, "In 5s": 10, "La 4f": 3, "the rest": 5}, "states_at_the_fermi_level_per_eV_per_atom_of_its_element": {"La 5d": 0.53, "La 4f": 0.076, "Pd 4d": 0.16, "In 5s": 0.052, "In 5p": 0.25}}, "structure": {"cell": {"a": 23.424, "b": 4.557, "c": 17.355, "beta": 124.7}, "sites": [["La", "4i", 0.2708, 0, 0.6748], ["La", "4i", 0.3784, 0, 0.1676], ["Pd", "4i", 0.005, 0, 0.6867], ["Pd", "4i", 0.154, 0, 0.3884], ["Pd", "4i", 0.2502, 0, 0.8847], ["Pd", "4i", 0.366, 0, 0.3961], ["Pd", "4i", 0.4755, 0, 0.8899], ["In", "2a", 0, 0, 0], ["In", "4i", 0.0416, 0, 0.8685], ["In", "4i", 0.1013, 0, 0.4965], ["In", "4i", 0.1146, 0, 0.204], ["In", "4i", 0.1288, 0, 0.6957], ["In", "4i", 0.2018, 0, 0.0015], ["In", "4i", 0.2502, 0, 0.2066], ["In", "4i", 0.3, 0, 0.4971], ["In", "4i", 0.3843, 0, 0.9482], ["In", "4i", 0.4355, 0, 0.7037], ["In", "4i", 0.4917, 0, 0.408]], "relaxed_in": "r²SCAN", "starting_structure": "a measured one from the Crystallography Open Database"}, "ground_state": {"method": "r²SCAN", "program": "our DFT code", "energy_above_hull_meV_per_atom": 0, "magnetic_order": "none"}, "notes_on_the_results": {"notes": ["Within 1.5 eV of the Fermi level the density of states, per eV and atom and averaged over about 0.1 eV, is highest (0.60) at the upper end of that range. Within 1.5 eV of the Fermi level it is lowest (0.27) at +0.45 eV."]}, "run_times": {"this_property": ["Our DFT code, r²SCAN single point with density of states (35 atoms, 8×8×8 k-mesh, 15×15×15 k-mesh for the density of states): 43 min on 16 vCPUs (AMD EPYC)."]}}